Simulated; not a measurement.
{"formula": "MgV8O20", "space_group": "Pm", "property": "Bader charges", "method": {"name": "r²SCAN+U+rVV10 (U = 1 eV on V), with Bader's analysis of the density", "program": "our DFT code", "known_error": "In our tests on over 100 crystals, our DFT code's and VASP's mean charges of an element differed by 0.01 e in the median, and by about 0.3 e at most, in perchlorates, where our DFT code's match a calculation with all the electrons."}, "notes": ["Sites are numbered by element in the order of the structure's list, and are given only where an element's atoms differ by 0.05 e or more.", "A Bader charge is not an oxidation state: in a salt it's usually smaller, and in an alloy it also counts how the atoms share the space.", "Our own script averages the atoms' charges, and gives any maximum of the density on a bond between two like atoms of a non-metal or metalloid to those atoms.", "Electrons between the atoms, as in an electride, count as an atom's unless the density has a maximum there.", "The remaining notes are on the crystal's structure and ground state.", "r²SCAN+U+rVV10 can choose the wrong magnetic order, or give one to a crystal that really has none.", "A U can give moments to a compound with one d electron that really has none, as it does the metal SrVO₃, and VO₂, whose ions really pair."], "caution": "The crystal's structure or ground state is in some doubt; see the notes after the results.", "values": {"mean_charges_e": {"Mg": 1.78, "V": 2.28, "O": -1.0}, "charges_of_unlike_sites_e": {"V1": 2.32, "V2": 2.33, "V3": 2.32, "V4": 2.37, "V5": 2.1, "V6": 2.2, "V7": 2.28, "V8": 2.3, "O1": -1.31, "O2": -0.8, "O3": -1.16, "O4": -0.71, "O5": -0.95, "O6": -1.12, "O7": -0.73, "O8": -1.15, "O9": -0.99, "O10": -0.93, "O11": -1.13, "O12": -1.18, "O13": -1.12, "O14": -0.96, "O15": -0.74, "O16": -1.13, "O17": -0.75, "O18": -1.09, "O19": -1.23, "O20": -0.8}, "mean_basin_volumes_Å3": {"Mg": 5.0, "V": 7.0, "O": 14.7}}, "structure": {"cell": {"a": 9.811, "b": 3.564, "c": 10.162, "beta": 89.81}, "sites": [["Mg", "1a", -0.0003, 0, 0.0032], ["V", "1a", 0.0807, 0, 0.3972], ["V", "1a", 0.272, 0, 0.7559], ["V", "1a", 0.5815, 0, 0.6663], ["V", "1a", 0.7776, 0, 0.2873], ["V", "1b", 0.0189, 0.5, 0.7592], ["V", "1b", 0.2131, 0.5, 0.1915], ["V", "1b", 0.5223, 0.5, 0.2603], ["V", "1b", 0.7178, 0.5, 0.8741], ["O", "1a", 0.0733, 0, 0.8171], ["O", "1a", 0.1445, 0, 0.5403], ["O", "1a", 0.2166, 0, 0.2552], ["O", "1a", 0.3526, 0, 0.8894], ["O", "1a", 0.4058, 0, 0.6348], ["O", "1a", 0.5857, 0, 0.2395], ["O", "1a", 0.6537, 0, 0.5278], ["O", "1a", 0.716, 0, 0.8148], ["O", "1a", 0.872, 0, 0.1551], ["O", "1a", 0.9005, 0, 0.4138], ["O", "1b", 0.0867, 0.5, 0.3418], ["O", "1b", 0.1113, 0.5, 0.0584], ["O", "1b", 0.2198, 0.5, 0.7297], ["O", "1b", 0.3925, 0.5, 0.1448], ["O", "1b", 0.441, 0.5, 0.3945], ["O", "1b", 0.5867, 0.5, 0.7277], ["O", "1b", 0.6436, 0.5, 0.0118], ["O", "1b", 0.7287, 0.5, 0.3062], ["O", "1b", 0.8964, 0.5, 0.9117], ["O", "1b", 0.9158, 0.5, 0.6401]], "relaxed_in": "r²SCAN+U+rVV10 (U = 1 eV on V)", "starting_structure": "a calculated one from the Materials Project"}, "ground_state": {"method": "r²SCAN+U+rVV10", "program": "our DFT code", "energy_above_hull_meV_per_atom": 48, "magnetic_order": "ferromagnetic", "kind_of_order_is_decided_in_this_method": false}, "notes_on_the_results": {"notes": ["The remaining notes are on the crystal's structure and ground state.", "The magnetic order is undecided, since the lowest states are too close to rank with confidence.", "The ground state's Fermi level lies about 0.6 eV above a gap of about 1.5 eV, with 2 electrons between them for every 29 atoms.", "The crystal comes out as a metal with its U, which suits insulators: a U favours moments, and an order of charges or orbitals that would open a gap can be missed."]}, "run_times": {"this_property": ["Our DFT code, r²SCAN+U+rVV10 single point with Bader charges (29 atoms, 384 k-points, spin-polarised): 4.2 min on 16 vCPUs (AMD EPYC)."]}}